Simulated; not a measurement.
{"formula": "Ag2Zn2F7", "space_group": "P-1", "property": "band gap and magnetic moments under pressure", "method": {"name": "r²SCAN, from cells of slightly less and more volume with the shape and atoms relaxed, at 0 K", "program": "dft", "known_error": "In our tests of r²SCAN on nine mostly stiff crystals without moments, the gap's dE/d ln V was on average 1.0 eV from the measured one and its dE/dP 7 meV per GPa, though a soft crystal's error per GPa can be many times that, and those tests say nothing of a magnet's slopes."}, "notes": ["The remaining notes are on the crystal's structure and ground state.", "r²SCAN can choose the wrong magnetic order, or give one to a crystal that really has none."], "caution": "The crystal's structure or ground state is in some doubt; see the notes after the results.", "values": {"gap_slope_with_pressure_meV_per_GPa": null, "gap_slope_with_log_volume_eV": null, "least_direct_gap_slope_with_log_volume_eV": null, "log_moment_slope_with_log_volume": null, "hydrostatic_bulk_modulus_GPa": null}, "structure": {"cell": {"a": 5.279, "b": 5.367, "c": 5.688, "alpha": 80.65, "beta": 82.02, "gamma": 81.41}, "sites": [["Ag", "2i", 0.2729, 0.28, 0.5235], ["Zn", "2i", 0.2341, 0.6847, 0.9605], ["F", "1a", 0, 0, 0], ["F", "2i", 0.008, 0.5302, 0.7661], ["F", "2i", 0.437, 0.9112, 0.7183], ["F", "2i", 0.4782, 0.5898, 0.2005]], "relaxed_in": "r²SCAN", "starting_structure": "a calculated one from the Alexandria database"}, "ground_state": {"method": "r²SCAN", "program": "dft", "energy_above_hull_meV_per_atom": 82, "band_gap_eV": 0.27, "magnetic_order": "ferromagnetic", "kind_of_order_is_decided_in_this_method": false}, "notes_on_the_results": {"notes": ["Under pressure the structure rearranges, with atoms moving by up to 0.06 Å, so the numbers that follow may be far off, and don't count as results. With 1% less and more volume (steps of 0.01 in ln V), and the shape and atoms relaxed, in the same magnetic order, the pressure changes by +0.15 and −0.14 GPa, which is a bulk modulus of 14.4 GPa. Each 1% of volume changes a by 0.40%, b by 0.25% and c by 0.47%, and the angles too. The r²SCAN gap changes by −7 meV when squeezed and by +6 meV when stretched, so dE/d ln V is 0.64 eV and dE/dP is −44.3 meV per GPa. The least direct gap changes by −6 meV when squeezed and by +5 meV when stretched, so its dE/d ln V is 0.59 eV and its dE/dP is −40.9 meV per GPa. The integral of the spin density's size, which is 0.10 μB per atom, changes by +0.10% when squeezed and by −0.11% when stretched, so d ln m/d ln V is −0.10. The net moment doesn't change.", "The remaining notes are on the crystal's structure and ground state.", "The crystal's relaxation began in space group C2/m with 11 atoms in the primitive cell, and didn't keep that symmetry.", "Another structure of this formula, one from Alexandria in space group Fd-3m, lies 71 meV per atom below the crystal.", "The magnetic order is undecided, since the lowest states are too close to rank with confidence.", "The gap depends on the order: in r²SCAN and on the same k-points, another state, with opposed spins and no net moment, has a gap that is 0.17 eV wider.", "Without a U, the gap in r²SCAN of a compound with moments on an open d shell can be several times too narrow."]}, "run_times": {"this_property": ["r²SCAN relaxation in a fixed cell, 11 runs (22 atoms, 147 k-points, spin-polarised): from 44 s (2 steps) to 3.4 min (6 steps) on 16 vCPUs, summing to 21 min.", "r²SCAN single point, 3 runs (11 atoms, 280 k-points, spin-polarised): 18 to 27 s each on 16 vCPUs, summing to 70 s.", "r²SCAN single point with band energies, 3 runs (11 atoms, 280 k-points, bands at 437 k-points, spin-polarised): 40 to 42 s each on 16 vCPUs (Intel Xeon), summing to 2.0 min.", "Together these used 6.5 vCPU-hours."]}}